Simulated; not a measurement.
{"molecule": "TiCl3(StBu)", "what": "The cross section and rate for the ionisation of (tert-butanethiolato)trichlorotitanium by electrons, with its polarisability, in the gas", "formula": "C4H9Cl3STi", "ligands": {"StBu": "tert-butanethiolato"}, "about": "Each species is calculated as one molecule in vacuum, in its lowest form found. Molecules are chosen to fill series, and some have never been made.", "series": ["The ions of MCl3(StBu), in the gas", "The ions of TiCl3X, in the gas"], "method": {"structure": "The lowest form found of the neutral, a singlet, from starts that the learned potential OrbMol-v2 proposed. It was relaxed in ωB97X-D3(BJ), in PySCF.", "cross_section": "The binary-encounter-Bethe (BEB) model of Kim and Rudd (Phys. Rev. A 50, 3954), a formula with no fitted constant, on the binding and kinetic energies of Hartree–Fock orbitals from PySCF 2.15.1. Those are in def2-TZVP. The level with the largest share (95%) of the orbital that ωB97X-D3(BJ)'s ion lacks is moved to ωB97M-V's vertical ionisation energy, as is any that lies above that, and the others keep Hartree–Fock's energies, which are often too deep. The rates depend strongly on those levels, so they're rougher than the peak. It's the total over all the ions that a collision gives, but leaves out excitation followed by autoionisation. Orbitals of like energies are listed together. Atoms beyond Ne have that basis uncontracted, and SBKJC core potentials, after Huo and Kim (Chem. Phys. Lett. 319, 576). Ionisation from those cores is left out.", "on_G₀W₀'s_levels": "The same sum, on ωB97X-D3(BJ)'s orbitals in that basis, with their binding energies from PySCF's G₀W₀ (density-fitted, by analytic continuation), and with no level moved. Each estimates a band of the photoelectron spectrum, without spin–orbit coupling, though beyond about 20 eV a real band often breaks up into satellites. Levels that DFT puts deeper than 40 eV only keep DFT's energies, and are marked so. A level's make-up is Löwdin's, in the free atoms' orbitals.", "dipole_and_polarisability": "ωB97M-V without its VV10 term, in PySCF, with all electrons in x2c-TZVPPall and diffuse functions. The polarisability is the electronic part alone, from the dipole in small static fields."}, "checks_against_measurements": ["On 1 measured peak cross section of a transition metal's compound, BEB on Hartree–Fock's levels is off by 0.30 Å² (2.0%), but that is too few to judge. BEB on G₀W₀'s levels is off by 9.7%.", "The rates, and the cross sections away from the peak, aren't checked.", "On 23 measured first photoelectron bands of transition metals' compounds (mostly closed shells), G₀W₀ is off by a mean of 0.25 eV (2.6%) and at most 0.7 eV, which passes the limit of 5% that was set beforehand. Their deeper levels aren't checked.", "On 16 measured polarisabilities (of hydrides, halides, three metallocenes and OsO4), ωB97M-V is off by a mean of 0.31 Å³ (3.6%), which passes the limit of 6% that was set beforehand, as do its trends. It had no case like this one, so this counts as unchecked."], "vertical_ionisation_energy_eV": {"ωB97M-V": 9.4, "PBE0-D3(BJ)": 9.25, "r²SCAN-D4": 9.17, "B2GP-PLYP-D3(BJ)": 9.39}, "Hartree–Fock_orbitals_[binding_eV,kinetic_eV,electrons]": [[10.3, 23.8, 2, "moved to the ionisation energy"], [11.5, 28.7, 2], [12.5, 24.2, 2], [12.6, 31.9, 2], [13.0, 25.3, 4], [13.6, 25.1, 4], [13.6, 30.5, 2], [13.9, 27.2, 4], [14.4, 32.3, 4], [14.7, 27.2, 4], [15.5, 26.0, 4], [17.2, 25.3, 6], [20.4, 33.7, 2], [25.6, 19.5, 2], [26.0, 34.7, 4], [29.6, 16.2, 6], [30.9, 31.6, 2], [54.4, 66.4, 6], [84.9, 37.7, 2], [306.3, 435.9, 8]], "BEB_cross_section_Å²": {"10 eV": 0.108, "12 eV": 0.531, "15 eV": 2.57, "20 eV": 8.5, "30 eV": 16.8, "50 eV": 23.7, "70 eV": 25.1, "100 eV": 24.4, "200 eV": 19.2, "500 eV": 11.2, "1000 eV": 6.75}, "its_peak": {"eV": 74, "Å²": 25.1}, "BEB_rate_coefficient_for_Maxwellian_electrons_m³_per_s": {"kT = 2 eV": {"value": 4.3e-16, "with_the_methods'_highest_and_lowest_ionisation_energies": [4.3e-16, 4.6e-16]}, "kT = 3 eV": {"value": 4e-15, "with_the_methods'_highest_and_lowest_ionisation_energies": [4e-15, 4.1e-15]}, "kT = 5 eV": {"value": 2.9e-14, "with_the_methods'_highest_and_lowest_ionisation_energies": [2.9e-14, 3e-14]}, "kT = 10 eV": {"value": 1.7e-13, "with_the_methods'_highest_and_lowest_ionisation_energies": [1.7e-13, 1.7e-13]}}, "on_G₀W₀'s_levels": {"G₀W₀_levels_[binding_eV,kinetic_eV,electrons,make-up]": [[9.7, 25.9, 2, "70% S 3p"], [10.6, 31.2, 2, "65% S 3p"], [11.5, 24.6, 2, "99% Cl 3p"], [11.6, 30.7, 2, "41% Cl 3p, 22% S 3p"], [12.0, 25.0, 2, "81% Cl 3p"], [12.0, 29.4, 2, "47% Cl 3p, 26% C 2p"], [12.6, 25.7, 4, "72% Cl 3p"], [12.6, 32.7, 2, "61% C 2p, 23% H 1s"], [12.7, 28.5, 4, "50% Cl 3p, 25% C 2p"], [13.0, 35.3, 4, "78% Cl 3p"], [13.5, 27.8, 2, "73% Cl 3p"], [13.6, 28.6, 2, "46% C 2p, 34% H 1s"], [14.4, 26.3, 4, "57% C 2p, 32% H 1s"], [15.8, 25.8, 6, "62% C 2p, 24% H 1s"], [18.3, 34.5, 2, "31% C 2p, 25% C 2s"], [22.1, 24.4, 2, "39% S 3s, 21% C 2s"], [22.7, 31.4, 2, "38% C 2s, 26% H 1s"], [22.8, 35.3, 2, "47% C 2s, 31% H 1s"], [24.6, 16.4, 6, "90% Cl 3s"], [26.4, 31.7, 2, "59% C 2s"], [46.5, 65.2, 6, "98% Ti 3p", "DFT's"], [71.8, 37.1, 2, "98% Ti 3s", "DFT's"], [280.3, 435.5, 8, "99% C 1s", "DFT's"]], "BEB_cross_section_Å²": {"10 eV": 0.0531, "12 eV": 0.651, "15 eV": 4.12, "20 eV": 11.1, "30 eV": 20.4, "50 eV": 27.7, "70 eV": 28.9, "100 eV": 27.8, "200 eV": 21.6, "500 eV": 12.5, "1000 eV": 7.52}, "its_peak": {"eV": 70, "Å²": 28.9}, "BEB_rate_coefficient_for_Maxwellian_electrons_m³_per_s": {"kT = 2 eV": 5.9e-16, "kT = 3 eV": 5.4e-15, "kT = 5 eV": 3.8e-14, "kT = 10 eV": 2e-13}, "agreement": "Its first level, at 9.66 eV, is 3% above ωB97M-V's vertical ionisation energy. Its peak is 15% above that on Hartree–Fock's levels, and its rate at kT = 3 eV is 37% above theirs."}, "in_ωB97M-V": {"dipole_moment_D": 3.18, "mean_polarisability_Å³": 22.8}, "atoms_in_ωB97X-D3(BJ)_Å": "Ti 0.000 0.000 0.000; Cl -1.137 -1.762 -0.596; Cl 1.858 0.117 -1.133; Cl -1.199 1.783 -0.248; C 1.575 -2.505 1.607; C 1.713 -1.301 2.539; C 1.452 -1.719 3.990; C 3.090 -0.648 2.401; S 0.432 -0.011 2.170; H 1.791 -2.241 0.561; H 0.567 -2.940 1.659; H 2.302 -3.277 1.908; H 0.456 -2.173 4.098; H 1.518 -0.857 4.671; H 2.208 -2.461 4.297; H 3.271 -0.313 1.370; H 3.185 0.220 3.071; H 3.869 -1.380 2.671", "run_times": ["ωB97X-D3(BJ) relaxations of a neutral species, with its vibrations, and its single points in four functionals and with spin–orbit coupling, and its ions at that structure, its Hartree–Fock orbitals and its dipole in small fields, in PySCF (18 atoms): 2,095 s on 8 vCPUs (AMD EPYC).", "ωB97X-D3(BJ) single points of a neutral and its cation, with the neutral's Hartree–Fock orbitals and G0W0 levels, in PySCF (18 atoms): 391 s on 8 vCPUs (AMD EPYC)."]}